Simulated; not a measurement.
{"formula": "Na3Cu(CO3)(PO4)", "space_group": "P2_1/m", "property": "magnetic ground state among collinear orders", "method": {"name": "r²SCAN+U (U = 3 eV on Cu)", "program": "dft", "known_error": "It can choose the wrong order, or give one to a crystal that really has none, and on three antiferromagnets of divalent Cu in our tests, r²SCAN with a U made the strongest coupling 1.3 to 1.9 times the measured one. Its competing phases and elements may have used any of our builds. Put on one zero, their energies agreed within 0.13 meV per atom in nine of ten, but about one magnetic run in fifty ended in another state."}, "notes": ["The moments are spins alone, and a site's is that within a sphere whose radius is about 0.4 of its atom's shortest bond.", "A label such as O3 counts that element's sites, in the structure's order.", "In our tests on ten oxides and oxychlorides of divalent Cu, the gap in r²SCAN with a U missed measured ones by 0.4 eV on average, and was from 1.0 too narrow to 0.4 too wide."], "caution": "Some of these results are doubtful; see the notes after them.", "values": {"magnetic_order": "antiferromagnetic", "kind_of_order_is_decided_in_this_method": true, "net_moment_μB_per_formula_unit": 0.0, "site_moments_μB": {"Cu": [0.73, -0.73], "O3": [0.05, -0.05], "O5": [0.05, -0.05], "O6": [0.04, -0.04]}, "list_of_orders": [{"order": "the ground state's order (spins opposed in half of the Cu–Cu pairs at 4.77 Å, half at 4.95 Å, none at 5.12 Å and half at 7.51 Å)", "energy_meV_per_magnetic_atom": -8.8}, {"order": "spins opposed in half of the Cu–Cu pairs at 4.77 Å, half at 4.95 Å, all at 5.12 Å and half at 7.51 Å", "energy_meV_per_magnetic_atom": -8.7}, {"order": "spins opposed in all of the Cu–Cu pairs at 4.77 Å, all at 4.95 Å, none at 5.12 Å and none at 7.51 Å", "energy_meV_per_magnetic_atom": -1.9}, {"order": "spins opposed in all of the Cu–Cu pairs at 4.77 Å, all at 4.95 Å, none at 5.12 Å and all at 7.51 Å", "energy_meV_per_magnetic_atom": -1.9}, {"order": "parallel spins", "energy_meV_per_magnetic_atom": 0}]}, "structure": {"cell": {"a": 5.124, "b": 6.45, "c": 8.995, "beta": 91.21}, "sites": [["Na", "2e", 0.2237, 0.25, 0.0896], ["Na", "4f", 0.2434, 0.4993, 0.7389], ["Cu", "2e", 0.7727, 0.25, 0.6431], ["C", "2e", 0.7178, 0.25, 0.9404], ["P", "2e", 0.3181, 0.25, 0.4195], ["O", "2e", 0.1845, 0.25, 0.5684], ["O", "2e", 0.4861, 0.25, 0.8864], ["O", "2e", 0.6204, 0.25, 0.4437], ["O", "2e", 0.7628, 0.25, 0.0815], ["O", "2e", 0.9165, 0.25, 0.8523], ["O", "4f", 0.2448, 0.06, 0.3214]], "relaxed_in": "r²SCAN+U (U = 3 eV on Cu)", "starting_structure": "a calculated one from the Materials Project"}, "ground_state": {"method": "r²SCAN+U", "program": "dft", "energy_above_hull_meV_per_atom": 0}, "notes_on_the_results": {"notes": ["By their coarse meshes of k-points, the list's energies can be several meV off.", "Spins are opposed in half of the Cu–Cu pairs at 4.77 Å and in half at 4.95 Å. The spins form alternating (012) layers, 3.7 Å apart.", "This is the lowest state found from 11 collinear starts. The list's distances and energies, per Cu, are from rougher runs with fewer k-points, on the structure relaxed from parallel spins. With the full k-points, and relaxed only where that promised a gain, this state lies 8.8 meV per Cu below parallel spins. Relaxing this order promised next to no gain, so its structure is the one to which the parallel start relaxed. The list leaves out further states, from −1.8 up.", "The electrons with a U may settle in several states, and this is the lowest that a search found in this cell."]}}